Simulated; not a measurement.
{"material": "amorphous Al₀.₇Si₀.₃O₁.₆₅ on GaN", "family": "amorphous insulators on GaN and silicon carbide", "design": {"channel": "GaN", "host": "Al", "guest": "Si", "share": 0.3, "nitrogen": 0}, "what": "one periodic stack of amorphous Al₀.₇Si₀.₃O₁.₆₅ and GaN(0001), with two interfaces", "formula": "Al34Ga120H18N120O88Si14", "method": "Quenched from the melt with the learned potential PET-MAD, and partly relaxed in r²SCAN with the channel's inner planes held. The barriers use this stack's line-up, HSE06 edges for the channel, and dielectric-dependent PBE0 edges for the vibrating glass. The channel is two mirrored halves, whose backs are capped with hydrogen and face each other across a gap.", "check_against_measurements": {"summary": "Barriers for holes were compared with 18 photoemission values from three groups, mostly of simple oxides on GaN. A change of insulator within one group's values was 0.63 eV off, against 1.03 eV for predicting no change, but among the metal oxides alone it was hardly better than predicting no change. Barriers for electrons failed the same check (1.6 eV off, no better than no change), and oxynitrides, the interface's own dipole and the other properties are unchecked.", "properties": {"barrier for holes": {"bar": "missed, with an error in a change of 0.63 eV, where 0.5 was allowed and predicting no change gives 1.03", "least_change_taken_as_resolved": "0.65 eV"}}, "failed": {"barrier for electrons": "an error in a change of 1.63 eV, against a bar of 0.50 and 1.60 for predicting no change"}}, "known_limit": "Against 12 measured cases on GaN and SiC, ten of this method's conduction edges were within about 0.8 eV, as often high as low. MgO's was about 3 eV too low, and that of an oxide of Al and Ti 1.5 eV too high. So a change in the barrier for electrons between insulators was no better than predicting none.", "caveats": ["By our own rule, a cell is partly crystallised if its cations' strongest Bragg peak is over half a perfect crystal's. Glassy ones have 0.15 to 0.4 of it, and some lie between.", "The hybrid's gaps of these glasses can miss those of real films by about 2 eV either way. Silica's is 9.9 eV against a measured 8.9 (Afanas'ev and Stesmans, 2000), and MgO's barriers on GaN are 2.3 eV for holes and 0.1 for electrons, against a measured 1.2 and 2.8 (Supardan and colleagues, 2019)."], "against_photoemission": "This very pair wasn't compared. In the check's Al₂O₃ on GaN, the insulator's conduction edge over the channel's valence edge is 0.13 eV above the median of 3 series of measurements (whose values span 0.8 eV), and the barrier for holes is within 0.1 eV of the median of 2 series of measurements (whose values span 0.8 eV). This design may miss by another amount.", "quench_ps": 13.8, "partly_crystallised": false, "strongest_bragg_peak_of_the_cations": 0.291, "barriers_ev": {"electrons": 3.9, "holes": 0.816}, "r2scan_gap_at_one_k_point_ev": 1.045, "largest_force_left_ev_angstrom": 0.135, "structure_from_learned_potential": {"lattice_angstrom": [[9.567, 5.524, 0.0], [-9.567, 5.524, 0.0], [0.0, 0.0, 47.594]], "sites_fractional": [["Ga", 0.0032, 0.4991, 0.5891], ["Ga", 0.17, 0.8344, 0.5891], ["Ga", 0.9981, 0.0017, 0.5893], ["Ga", 0.172, 0.3343, 0.5879], ["Ga", 0.3347, 0.6658, 0.5898], ["Ga", 0.338, 0.1711, 0.5887], ["Ga", 0.51, 0.5037, 0.5875], ["Ga", 0.6623, 0.8344, 0.5904], ["Ga", 0.4945, 0.002, 0.5908], ["Ga", 0.6717, 0.3419, 0.5888], ["Ga", 0.8425, 0.6697, 0.5876], ["Ga", 0.8319, 0.1682, 0.589], ["N", 0.1686, 0.6662, 0.5759], ["N", 0.3326, 0.0031, 0.5753], ["N", 0.1667, 0.1661, 0.5763], ["N", 0.3397, 0.5017, 0.5757], ["N", 0.4962, 0.8359, 0.5766], ["N", 0.5051, 0.3356, 0.5744], ["N", 0.6743, 0.6738, 0.576], ["N", 0.8301, 0.0005, 0.5764], ["N", 0.6643, 0.168, 0.5773], ["N", 0.8403, 0.5026, 0.5748], ["N", 0.0054, 0.8394, 0.576], ["N", 0.0022, 0.3304, 0.5755], ["Ga", 0.1669, 0.6665, 0.535], ["Ga", 0.3334, 0.0004, 0.5348], ["Ga", 0.1667, 0.1663, 0.5349], ["Ga", 0.3343, 0.5006, 0.5346], ["Ga", 0.4992, 0.8338, 0.5354], ["Ga", 0.5007, 0.3333, 0.5342], ["Ga", 0.6678, 0.6682, 0.5348], ["Ga", 0.8325, 0.9998, 0.5351], ["Ga", 0.6657, 0.1664, 0.5354], ["Ga", 0.8344, 0.5, 0.5343], ["Ga", 0.0013, 0.8345, 0.5348], ["Ga", 0.0001, 0.3328, 0.5346], ["N", 0.0, 0.5, 0.5215], ["N", 0.1667, 0.8333, 0.5215], ["N", 0.0, 0.0, 0.5215], ["N", 0.1667, 0.3333, 0.5215], ["N", 0.3333, 0.6667, 0.5215], ["N", 0.3333, 0.1667, 0.5215], ["N", 0.5, 0.5, 0.5215], ["N", 0.6667, 0.8333, 0.5215], ["N", 0.5, 0.0, 0.5215], ["N", 0.6667, 0.3333, 0.5215], ["N", 0.8333, 0.6667, 0.5215], ["N", 0.8333, 0.1667, 0.5215], ["Ga", 0.0, 0.5, 0.4804], ["Ga", 0.1667, 0.8333, 0.4804], ["Ga", 0.0, 0.0, 0.4804], ["Ga", 0.1667, 0.3333, 0.4804], ["Ga", 0.3333, 0.6667, 0.4804], ["Ga", 0.3333, 0.1667, 0.4804], ["Ga", 0.5, 0.5, 0.4804], ["Ga", 0.6667, 0.8333, 0.4804], ["Ga", 0.5, 0.0, 0.4804], ["Ga", 0.6667, 0.3333, 0.4804], ["Ga", 0.8333, 0.6667, 0.4804], ["Ga", 0.8333, 0.1667, 0.4804], ["N", 0.1667, 0.6667, 0.4669], ["N", 0.3333, 1.0, 0.4669], ["N", 0.1667, 0.1667, 0.4669], ["N", 0.3333, 0.5, 0.4669], ["N", 0.5, 0.8333, 0.4669], ["N", 0.5, 0.3333, 0.4669], ["N", 0.6667, 0.6667, 0.4669], ["N", 0.8333, 1.0, 0.4669], ["N", 0.6667, 0.1667, 0.4669], ["N", 0.8333, 0.5, 0.4669], ["N", 0.0, 0.8333, 0.4669], ["N", 1.0, 0.3333, 0.4669], ["Ga", 0.1667, 0.6667, 0.4258], ["Ga", 0.3333, 1.0, 0.4258], ["Ga", 0.1667, 0.1667, 0.4258], ["Ga", 0.3333, 0.5, 0.4258], ["Ga", 0.5, 0.8333, 0.4258], ["Ga", 0.5, 0.3333, 0.4258], ["Ga", 0.6667, 0.6667, 0.4258], ["Ga", 0.8333, 1.0, 0.4258], ["Ga", 0.6667, 0.1667, 0.4258], ["Ga", 0.8333, 0.5, 0.4258], ["Ga", 0.0, 0.8333, 0.4258], ["Ga", 1.0, 0.3333, 0.4258], ["N", 0.0, 0.5, 0.4124], ["N", 0.1667, 0.8333, 0.4124], ["N", 0.0, 0.0, 0.4124], ["N", 0.1667, 0.3333, 0.4124], ["N", 0.3333, 0.6667, 0.4124], ["N", 0.3333, 0.1667, 0.4124], ["N", 0.5, 0.5, 0.4124], ["N", 0.6667, 0.8333, 0.4124], ["N", 0.5, 0.0, 0.4124], ["N", 0.6667, 0.3333, 0.4124], ["N", 0.8333, 0.6667, 0.4124], ["N", 0.8333, 0.1667, 0.4124], ["Ga", 0.0, 0.5, 0.3712], ["Ga", 0.1667, 0.8333, 0.3712], ["Ga", 0.0, 0.0, 0.3712], ["Ga", 0.1667, 0.3333, 0.3712], ["Ga", 0.3333, 0.6667, 0.3712], ["Ga", 0.3333, 0.1667, 0.3712], ["Ga", 0.5, 0.5, 0.3712], ["Ga", 0.6667, 0.8333, 0.3712], ["Ga", 0.5, 0.0, 0.3712], ["Ga", 0.6667, 0.3333, 0.3712], ["Ga", 0.8333, 0.6667, 0.3712], ["Ga", 0.8333, 0.1667, 0.3712], ["N", 0.1667, 0.6667, 0.3578], ["N", 0.3333, 1.0, 0.3578], ["N", 0.1667, 0.1667, 0.3578], ["N", 0.3333, 0.5, 0.3578], ["N", 0.5, 0.8333, 0.3578], ["N", 0.5, 0.3333, 0.3578], ["N", 0.6667, 0.6667, 0.3578], ["N", 0.8333, 1.0, 0.3578], ["N", 0.6667, 0.1667, 0.3578], ["N", 0.8333, 0.5, 0.3578], ["N", 0.0, 0.8333, 0.3578], ["N", 1.0, 0.3333, 0.3578], ["H", 0.3333, 1.0, 0.3364], ["H", 0.1667, 0.1667, 0.3364], ["H", 0.3333, 0.5, 0.3364], ["H", 0.5, 0.8333, 0.3364], ["H", 0.6667, 0.6667, 0.3364], ["H", 0.6667, 0.1667, 0.3364], ["H", 0.8333, 0.5, 0.3364], ["H", 0.0, 0.8333, 0.3364], ["H", 1.0, 0.3333, 0.3364], ["Ga", 0.0017, 0.4997, 0.0022], ["Ga", 0.1789, 0.8399, 0.0012], ["Ga", 0.0023, 0.0077, 0.0002], ["Ga", 0.171, 0.3384, 0.0014], ["Ga", 0.3313, 0.6662, 0.9996], ["Ga", 0.3335, 0.1688, 0.9977], ["Ga", 0.5021, 0.499, 0.0038], ["Ga", 0.6654, 0.8337, 0.0019], ["Ga", 0.5162, 0.0102, 0.0011], ["Ga", 0.6696, 0.3424, 0.9996], ["Ga", 0.847, 0.6739, 0.0011], ["Ga", 0.8265, 0.1677, 0.9966], ["N", 0.1685, 0.6663, 0.0137], ["N", 0.3452, 0.0072, 0.0128], ["N", 0.1684, 0.1706, 0.0137], ["N", 0.336, 0.5054, 0.0149], ["N", 0.4973, 0.8326, 0.0137], ["N", 0.4992, 0.3313, 0.0137], ["N", 0.6775, 0.6715, 0.0132], ["N", 0.8318, 0.0036, 0.0122], ["N", 0.6744, 0.1813, 0.0146], ["N", 0.84, 0.5082, 0.0141], ["N", 0.009, 0.8422, 0.0126], ["N", 0.9971, 0.3305, 0.0135], ["Ga", 0.1673, 0.6662, 0.0549], ["Ga", 0.3359, 0.0023, 0.0542], ["Ga", 0.1677, 0.1676, 0.0545], ["Ga", 0.3329, 0.5008, 0.0553], ["Ga", 0.4986, 0.8329, 0.0548], ["Ga", 0.4996, 0.3314, 0.0545], ["Ga", 0.6685, 0.6676, 0.055], ["Ga", 0.8337, 0.0019, 0.0541], ["Ga", 0.6687, 0.1692, 0.0548], ["Ga", 0.8337, 0.5004, 0.0551], ["Ga", 0.0013, 0.8347, 0.0546], ["Ga", 0.9988, 0.3317, 0.0544], ["N", 0.0, 0.5, 0.068], ["N", 0.1667, 0.8333, 0.068], ["N", 0.0, 0.0, 0.068], ["N", 0.1667, 0.3333, 0.068], ["N", 0.3333, 0.6667, 0.068], ["N", 0.3333, 0.1667, 0.068], ["N", 0.5, 0.5, 0.068], ["N", 0.6667, 0.8333, 0.068], ["N", 0.5, 0.0, 0.068], ["N", 0.6667, 0.3333, 0.068], ["N", 0.8333, 0.6667, 0.068], ["N", 0.8333, 0.1667, 0.068], ["Ga", 0.0, 0.5, 0.1091], ["Ga", 0.1667, 0.8333, 0.1091], ["Ga", 0.0, 0.0, 0.1091], ["Ga", 0.1667, 0.3333, 0.1091], ["Ga", 0.3333, 0.6667, 0.1091], ["Ga", 0.3333, 0.1667, 0.1091], ["Ga", 0.5, 0.5, 0.1091], ["Ga", 0.6667, 0.8333, 0.1091], ["Ga", 0.5, 0.0, 0.1091], ["Ga", 0.6667, 0.3333, 0.1091], ["Ga", 0.8333, 0.6667, 0.1091], ["Ga", 0.8333, 0.1667, 0.1091], ["N", 0.1667, 0.6667, 0.1226], ["N", 0.3333, 1.0, 0.1226], ["N", 0.1667, 0.1667, 0.1226], ["N", 0.3333, 0.5, 0.1226], ["N", 0.5, 0.8333, 0.1226], ["N", 0.5, 0.3333, 0.1226], ["N", 0.6667, 0.6667, 0.1226], ["N", 0.8333, 1.0, 0.1226], ["N", 0.6667, 0.1667, 0.1226], ["N", 0.8333, 0.5, 0.1226], ["N", 0.0, 0.8333, 0.1226], ["N", 1.0, 0.3333, 0.1226], ["Ga", 0.1667, 0.6667, 0.1637], ["Ga", 0.3333, 1.0, 0.1637], ["Ga", 0.1667, 0.1667, 0.1637], ["Ga", 0.3333, 0.5, 0.1637], ["Ga", 0.5, 0.8333, 0.1637], ["Ga", 0.5, 0.3333, 0.1637], ["Ga", 0.6667, 0.6667, 0.1637], ["Ga", 0.8333, 1.0, 0.1637], ["Ga", 0.6667, 0.1667, 0.1637], ["Ga", 0.8333, 0.5, 0.1637], ["Ga", 0.0, 0.8333, 0.1637], ["Ga", 1.0, 0.3333, 0.1637], ["N", 0.0, 0.5, 0.1772], ["N", 0.1667, 0.8333, 0.1772], ["N", 0.0, 0.0, 0.1772], ["N", 0.1667, 0.3333, 0.1772], ["N", 0.3333, 0.6667, 0.1772], ["N", 0.3333, 0.1667, 0.1772], ["N", 0.5, 0.5, 0.1772], ["N", 0.6667, 0.8333, 0.1772], ["N", 0.5, 0.0, 0.1772], ["N", 0.6667, 0.3333, 0.1772], ["N", 0.8333, 0.6667, 0.1772], ["N", 0.8333, 0.1667, 0.1772], ["Ga", 0.0, 0.5, 0.2183], ["Ga", 0.1667, 0.8333, 0.2183], ["Ga", 0.0, 0.0, 0.2183], ["Ga", 0.1667, 0.3333, 0.2183], ["Ga", 0.3333, 0.6667, 0.2183], ["Ga", 0.3333, 0.1667, 0.2183], ["Ga", 0.5, 0.5, 0.2183], ["Ga", 0.6667, 0.8333, 0.2183], ["Ga", 0.5, 0.0, 0.2183], ["Ga", 0.6667, 0.3333, 0.2183], ["Ga", 0.8333, 0.6667, 0.2183], ["Ga", 0.8333, 0.1667, 0.2183], ["N", 0.1667, 0.6667, 0.2317], ["N", 0.3333, 1.0, 0.2317], ["N", 0.1667, 0.1667, 0.2317], ["N", 0.3333, 0.5, 0.2317], ["N", 0.5, 0.8333, 0.2317], ["N", 0.5, 0.3333, 0.2317], ["N", 0.6667, 0.6667, 0.2317], ["N", 0.8333, 1.0, 0.2317], ["N", 0.6667, 0.1667, 0.2317], ["N", 0.8333, 0.5, 0.2317], ["N", 0.0, 0.8333, 0.2317], ["N", 1.0, 0.3333, 0.2317], ["H", 0.3333, 1.0, 0.2532], ["H", 0.1667, 0.1667, 0.2532], ["H", 0.3333, 0.5, 0.2532], ["H", 0.5, 0.8333, 0.2532], ["H", 0.6667, 0.6667, 0.2532], ["H", 0.6667, 0.1667, 0.2532], ["H", 0.8333, 0.5, 0.2532], ["H", 0.0, 0.8333, 0.2532], ["H", 1.0, 0.3333, 0.2532], ["Si", 0.2655, 0.3853, 0.7793], ["Al", 0.7218, 0.6861, 0.8509], ["O", 0.8359, 0.8626, 0.8429], ["O", 0.7881, 0.9739, 0.6694], ["O", 0.9799, 0.565, 0.75], ["O", 0.8227, 0.1708, 0.6288], ["Al", 0.432, 0.1695, 0.6559], ["Al", 0.796, 0.4283, 0.7607], ["O", 0.72, 0.6483, 0.7657], ["O", 0.5121, 0.6393, 0.92], ["O", 0.6565, 0.1154, 0.822], ["O", 0.0221, 0.8809, 0.6765], ["O", 0.1828, 0.5115, 0.6726], ["O", 0.1797, 0.8271, 0.6273], ["Al", 0.3278, 0.7393, 0.9219], ["O", 0.1397, 0.6884, 0.9189], ["Al", 0.9158, 0.1002, 0.6495], ["Si", 0.089, 0.7792, 0.9401], ["O", 0.9916, 0.4792, 0.9615], ["O", 0.4786, 0.8967, 0.9287], ["O", 0.4679, 0.3382, 0.7294], ["Al", 0.811, 0.2028, 0.7996], ["Al", 0.6984, 0.5462, 0.6444], ["O", 0.0319, 0.3873, 0.7184], ["O", 0.6433, 0.0415, 0.9703], ["O", 0.2673, 0.3491, 0.7112], ["O", 0.7996, 0.1466, 0.7163], ["O", 0.2059, 0.8245, 0.9642], ["O", 0.9137, 0.2193, 0.9563], ["O", 0.878, 0.5524, 0.8038], ["O", 0.0003, 0.229, 0.6748], ["O", 0.3317, 0.4173, 0.8926], ["O", 0.4305, 0.7326, 0.7801], ["O", 0.3063, 0.6198, 0.6282], ["Al", 0.5648, 0.9581, 0.7996], ["O", 0.3888, 0.9072, 0.8048], ["Al", 0.7497, 0.2649, 0.6466], ["O", 0.3459, 0.8012, 0.6673], ["O", 0.9834, 0.8263, 0.7396], ["O", 0.6541, 0.8637, 0.8084], ["Al", 0.6912, 0.0125, 0.7384], ["O", 0.1891, 0.8126, 0.712], ["Al", 0.9256, 0.0861, 0.9371], ["O", 0.1981, 0.3533, 0.6289], ["Si", 0.826, 0.933, 0.8138], ["O", 0.7586, 0.9922, 0.9245], ["O", 0.8717, 0.3225, 0.7705], ["Si", 0.6733, 0.8261, 0.6583], ["Al", 0.1658, 0.947, 0.6969], ["O", 0.0367, 0.556, 0.8602], ["O", 0.2964, 0.1496, 0.9609], ["O", 0.7227, 0.867, 0.7362], ["O", 0.9644, 0.9902, 0.6284], ["O", 0.7427, 0.7269, 0.6574], ["Al", 0.0777, 0.7446, 0.7429], ["O", 0.5454, 0.5849, 0.7229], ["O", 0.0626, 0.2538, 0.8647], ["Al", 0.5533, 0.7483, 0.7197], ["Al", 0.3739, 0.6595, 0.6696], ["Al", 0.0301, 0.536, 0.8949], ["O", 0.515, 0.8953, 0.7273], ["O", 0.3479, 0.6957, 0.8878], ["Al", 0.031, 0.4384, 0.7547], ["O", 0.4967, 0.5163, 0.9665], ["O", 0.5596, 0.9211, 0.8652], ["Si", 0.2951, 0.2425, 0.7305], ["Al", 0.4821, 0.4473, 0.6961], ["O", 0.1948, 0.3401, 0.8094], ["Al", 0.8439, 0.4947, 0.9452], ["Al", 0.3714, 0.3737, 0.6443], ["Si", 0.3157, 0.897, 0.6474], ["O", 0.6175, 0.8004, 0.9622], ["O", 0.9444, 0.349, 0.8211], ["Al", 0.731, 0.5645, 0.7979], ["O", 0.0896, 0.1661, 0.919], ["Si", 0.0466, 0.3764, 0.9487], ["O", 0.3555, 0.2122, 0.6261], ["Al", 0.0037, 0.534, 0.8241], ["Al", 0.1527, 0.071, 0.9401], ["Al", 0.711, 0.4256, 0.8828], ["Si", 0.1626, 0.4793, 0.6394], ["Al", 0.5119, 0.6677, 0.8041], ["O", 0.6604, 0.4797, 0.6793], ["O", 0.8971, 0.1066, 0.815], ["O", 0.4118, 0.5163, 0.6689], ["O", 0.7104, 0.3778, 0.6271], ["Si", 0.4691, 0.7496, 0.864], ["O", 0.303, 0.0062, 0.6693], ["O", 0.5836, 0.4527, 0.8999], ["O", 0.9923, 0.012, 0.9614], ["O", 0.6977, 0.3828, 0.9629], ["Si", 0.9146, 0.2666, 0.6974], ["O", 0.1929, 0.4561, 0.7603], ["Al", 0.8388, 0.8207, 0.7546], ["O", 0.8585, 0.4777, 0.9091], ["O", 0.8471, 0.3449, 0.6781], ["Si", 0.6229, 0.9409, 0.9435], ["O", 0.6329, 0.6156, 0.8187], ["O", 0.7301, 0.3751, 0.7277], ["O", 0.5356, 0.4921, 0.6256], ["O", 0.2309, 0.0895, 0.7189], ["O", 0.4191, 0.6795, 0.8339], ["O", 0.5683, 0.6634, 0.8718], ["O", 0.4366, 0.4977, 0.7801], ["O", 0.0226, 0.4634, 0.6264], ["Si", 0.4885, 0.6397, 0.9523], ["O", 0.245, 0.7782, 0.7586], ["Si", 0.2996, 0.7545, 0.7901], ["Al", 0.6246, 0.0996, 0.8579], ["O", 0.5978, 0.206, 0.6692], ["Al", 0.2105, 0.466, 0.7081], ["O", 0.5528, 0.769, 0.6818], ["O", 0.7718, 0.5682, 0.8603], ["O", 0.3494, 0.6585, 0.9574], ["O", 0.867, 0.6668, 0.6261], ["O", 0.6854, 0.0635, 0.773], ["Al", 0.1536, 0.312, 0.8944], ["Al", 0.6954, 0.3525, 0.6936], ["Al", 0.3326, 0.8009, 0.7248], ["O", 0.6598, 0.2495, 0.8748], ["O", 0.404, 0.2925, 0.6736], ["O", 0.454, 0.0139, 0.6289], ["O", 0.3374, 0.6472, 0.713], ["O", 0.178, 0.3837, 0.964], ["O", 0.6407, 0.4095, 0.7771], ["O", 0.9293, 0.6778, 0.9543], ["O", 0.076, 0.4108, 0.9146], ["Al", 0.0447, 0.2692, 0.8299], ["O", 0.6139, 0.8267, 0.6274], ["O", 0.1069, 0.9128, 0.9237], ["Si", 0.4942, 0.527, 0.8955], ["Al", 0.5624, 0.4897, 0.7537], ["Al", 0.9264, 0.8253, 0.6475], ["O", 0.2471, 0.2488, 0.7623], ["O", 0.1618, 0.6348, 0.8049], ["O", 0.8926, 0.9051, 0.7868]]}, "structure_after_r2scan": {"lattice_angstrom": [[9.567, 5.524, 0.0], [-9.567, 5.524, 0.0], [0.0, 0.0, 47.594]], "sites_fractional": [["Ga", 0.0002, 0.4961, 0.5892], ["Ga", 0.1667, 0.8307, 0.5891], ["Ga", 0.9943, 0.9976, 0.5897], ["Ga", 0.1681, 0.3307, 0.5882], ["Ga", 0.331, 0.6616, 0.5904], ["Ga", 0.3345, 0.1677, 0.5886], ["Ga", 0.506, 0.5, 0.588], ["Ga", 0.6581, 0.8302, 0.5907], ["Ga", 0.4901, 0.9968, 0.5908], ["Ga", 0.6685, 0.3385, 0.5888], ["Ga", 0.8385, 0.6659, 0.588], ["Ga", 0.8287, 0.1647, 0.5888], ["N", 0.166, 0.6628, 0.5758], ["N", 0.3293, 1.0, 0.5752], ["N", 0.1628, 0.1627, 0.5764], ["N", 0.3362, 0.498, 0.5758], ["N", 0.4927, 0.8317, 0.5766], ["N", 0.5021, 0.3328, 0.5744], ["N", 0.6705, 0.67, 0.5761], ["N", 0.8267, 0.9967, 0.5765], ["N", 0.6608, 0.1643, 0.5771], ["N", 0.8378, 0.5001, 0.5749], ["N", 0.0018, 0.8358, 0.5761], ["N", 0.9992, 0.3275, 0.5755], ["Ga", 0.1668, 0.6661, 0.5352], ["Ga", 0.3331, 0.0001, 0.5349], ["Ga", 0.1661, 0.1659, 0.5351], ["Ga", 0.334, 0.5003, 0.5349], ["Ga", 0.4986, 0.8332, 0.5356], ["Ga", 0.5005, 0.3332, 0.5344], ["Ga", 0.6673, 0.6677, 0.5351], ["Ga", 0.8321, 0.9993, 0.5353], ["Ga", 0.6651, 0.166, 0.5356], ["Ga", 0.8343, 0.5, 0.5345], ["Ga", 0.0008, 0.8341, 0.5351], ["Ga", 0.9999, 0.3326, 0.5348], ["N", 0.0, 0.5, 0.5215], ["N", 0.1667, 0.8333, 0.5215], ["N", 0.0, 0.0, 0.5215], ["N", 0.1667, 0.3333, 0.5215], ["N", 0.3333, 0.6667, 0.5215], ["N", 0.3333, 0.1667, 0.5215], ["N", 0.5, 0.5, 0.5215], ["N", 0.6667, 0.8333, 0.5215], ["N", 0.5, 0.0, 0.5215], ["N", 0.6667, 0.3333, 0.5215], ["N", 0.8333, 0.6667, 0.5215], ["N", 0.8333, 0.1667, 0.5215], ["Ga", 0.0, 0.5, 0.4804], ["Ga", 0.1667, 0.8333, 0.4804], ["Ga", 0.0, 0.0, 0.4804], ["Ga", 0.1667, 0.3333, 0.4804], ["Ga", 0.3333, 0.6667, 0.4804], ["Ga", 0.3333, 0.1667, 0.4804], ["Ga", 0.5, 0.5, 0.4804], ["Ga", 0.6667, 0.8333, 0.4804], ["Ga", 0.5, 0.0, 0.4804], ["Ga", 0.6667, 0.3333, 0.4804], ["Ga", 0.8333, 0.6667, 0.4804], ["Ga", 0.8333, 0.1667, 0.4804], ["N", 0.1667, 0.6667, 0.4669], ["N", 0.3333, 1.0, 0.4669], ["N", 0.1667, 0.1667, 0.4669], ["N", 0.3333, 0.5, 0.4669], ["N", 0.5, 0.8333, 0.4669], ["N", 0.5, 0.3333, 0.4669], ["N", 0.6667, 0.6667, 0.4669], ["N", 0.8333, 1.0, 0.4669], ["N", 0.6667, 0.1667, 0.4669], ["N", 0.8333, 0.5, 0.4669], ["N", 0.0, 0.8333, 0.4669], ["N", 1.0, 0.3333, 0.4669], ["Ga", 0.1667, 0.6667, 0.4258], ["Ga", 0.3333, 1.0, 0.4258], ["Ga", 0.1667, 0.1667, 0.4258], ["Ga", 0.3333, 0.5, 0.4258], ["Ga", 0.5, 0.8333, 0.4258], ["Ga", 0.5, 0.3333, 0.4258], ["Ga", 0.6667, 0.6667, 0.4258], ["Ga", 0.8333, 1.0, 0.4258], ["Ga", 0.6667, 0.1667, 0.4258], ["Ga", 0.8333, 0.5, 0.4258], ["Ga", 0.0, 0.8333, 0.4258], ["Ga", 1.0, 0.3333, 0.4258], ["N", 0.0, 0.5, 0.4124], ["N", 0.1667, 0.8333, 0.4124], ["N", 0.0, 0.0, 0.4124], ["N", 0.1667, 0.3333, 0.4124], ["N", 0.3333, 0.6667, 0.4124], ["N", 0.3333, 0.1667, 0.4124], ["N", 0.5, 0.5, 0.4124], ["N", 0.6667, 0.8333, 0.4124], ["N", 0.5, 0.0, 0.4124], ["N", 0.6667, 0.3333, 0.4124], ["N", 0.8333, 0.6667, 0.4124], ["N", 0.8333, 0.1667, 0.4124], ["Ga", 0.0, 0.5, 0.3712], ["Ga", 0.1667, 0.8333, 0.3712], ["Ga", 0.0, 0.0, 0.3712], ["Ga", 0.1667, 0.3333, 0.3712], ["Ga", 0.3333, 0.6667, 0.3712], ["Ga", 0.3333, 0.1667, 0.3712], ["Ga", 0.5, 0.5, 0.3712], ["Ga", 0.6667, 0.8333, 0.3712], ["Ga", 0.5, 0.0, 0.3712], ["Ga", 0.6667, 0.3333, 0.3712], ["Ga", 0.8333, 0.6667, 0.3712], ["Ga", 0.8333, 0.1667, 0.3712], ["N", 0.1667, 0.6667, 0.3578], ["N", 0.3333, 1.0, 0.3578], ["N", 0.1667, 0.1667, 0.3578], ["N", 0.3333, 0.5, 0.3578], ["N", 0.5, 0.8333, 0.3578], ["N", 0.5, 0.3333, 0.3578], ["N", 0.6667, 0.6667, 0.3578], ["N", 0.8333, 1.0, 0.3578], ["N", 0.6667, 0.1667, 0.3578], ["N", 0.8333, 0.5, 0.3578], ["N", 0.0, 0.8333, 0.3578], ["N", 1.0, 0.3333, 0.3578], ["H", 0.3333, 1.0, 0.3364], ["H", 0.1667, 0.1667, 0.3364], ["H", 0.3333, 0.5, 0.3364], ["H", 0.5, 0.8333, 0.3364], ["H", 0.6667, 0.6667, 0.3364], ["H", 0.6667, 0.1667, 0.3364], ["H", 0.8333, 0.5, 0.3364], ["H", 0.0, 0.8333, 0.3364], ["H", 1.0, 0.3333, 0.3364], ["Ga", 0.9988, 0.4963, 0.0023], ["Ga", 0.1763, 0.8371, 0.0012], ["Ga", 0.9996, 0.0042, 0.0001], ["Ga", 0.1692, 0.3362, 0.0014], ["Ga", 0.3288, 0.6637, 0.9997], ["Ga", 0.3298, 0.1651, 0.9974], ["Ga", 0.5008, 0.4966, 0.004], ["Ga", 0.6621, 0.8298, 0.0015], ["Ga", 0.5135, 0.0067, 0.001], ["Ga", 0.666, 0.3378, 0.0001], ["Ga", 0.8462, 0.6709, 0.9994], ["Ga", 0.8256, 0.1648, 0.997], ["N", 0.1659, 0.6635, 0.0139], ["N", 0.3431, 0.0044, 0.0128], ["N", 0.1658, 0.168, 0.0137], ["N", 0.3341, 0.5032, 0.0151], ["N", 0.4954, 0.8296, 0.0139], ["N", 0.4958, 0.3276, 0.0139], ["N", 0.6768, 0.6695, 0.013], ["N", 0.8288, 0.0, 0.0122], ["N", 0.6728, 0.1771, 0.0146], ["N", 0.8375, 0.5055, 0.0141], ["N", 0.0068, 0.8392, 0.0126], ["N", 0.9958, 0.3284, 0.0138], ["Ga", 0.167, 0.6659, 0.0548], ["Ga", 0.3357, 0.002, 0.054], ["Ga", 0.1673, 0.1672, 0.0544], ["Ga", 0.3326, 0.5006, 0.0553], ["Ga", 0.4984, 0.8326, 0.0548], ["Ga", 0.4989, 0.3308, 0.0545], ["Ga", 0.6691, 0.6676, 0.0546], ["Ga", 0.833, 0.0013, 0.054], ["Ga", 0.6685, 0.1687, 0.0548], ["Ga", 0.8335, 0.5007, 0.0548], ["Ga", 0.0005, 0.8339, 0.0543], ["Ga", 0.9987, 0.3317, 0.0544], ["N", 0.0, 0.5, 0.068], ["N", 0.1667, 0.8333, 0.068], ["N", 0.0, 0.0, 0.068], ["N", 0.1667, 0.3333, 0.068], ["N", 0.3333, 0.6667, 0.068], ["N", 0.3333, 0.1667, 0.068], ["N", 0.5, 0.5, 0.068], ["N", 0.6667, 0.8333, 0.068], ["N", 0.5, 0.0, 0.068], ["N", 0.6667, 0.3333, 0.068], ["N", 0.8333, 0.6667, 0.068], ["N", 0.8333, 0.1667, 0.068], ["Ga", 0.0, 0.5, 0.1091], ["Ga", 0.1667, 0.8333, 0.1091], ["Ga", 0.0, 0.0, 0.1091], ["Ga", 0.1667, 0.3333, 0.1091], ["Ga", 0.3333, 0.6667, 0.1091], ["Ga", 0.3333, 0.1667, 0.1091], ["Ga", 0.5, 0.5, 0.1091], ["Ga", 0.6667, 0.8333, 0.1091], ["Ga", 0.5, 0.0, 0.1091], ["Ga", 0.6667, 0.3333, 0.1091], ["Ga", 0.8333, 0.6667, 0.1091], ["Ga", 0.8333, 0.1667, 0.1091], ["N", 0.1667, 0.6667, 0.1226], ["N", 0.3333, 1.0, 0.1226], ["N", 0.1667, 0.1667, 0.1226], ["N", 0.3333, 0.5, 0.1226], ["N", 0.5, 0.8333, 0.1226], ["N", 0.5, 0.3333, 0.1226], ["N", 0.6667, 0.6667, 0.1226], ["N", 0.8333, 1.0, 0.1226], ["N", 0.6667, 0.1667, 0.1226], ["N", 0.8333, 0.5, 0.1226], ["N", 0.0, 0.8333, 0.1226], ["N", 1.0, 0.3333, 0.1226], ["Ga", 0.1667, 0.6667, 0.1637], ["Ga", 0.3333, 1.0, 0.1637], ["Ga", 0.1667, 0.1667, 0.1637], ["Ga", 0.3333, 0.5, 0.1637], ["Ga", 0.5, 0.8333, 0.1637], ["Ga", 0.5, 0.3333, 0.1637], ["Ga", 0.6667, 0.6667, 0.1637], ["Ga", 0.8333, 1.0, 0.1637], ["Ga", 0.6667, 0.1667, 0.1637], ["Ga", 0.8333, 0.5, 0.1637], ["Ga", 0.0, 0.8333, 0.1637], ["Ga", 1.0, 0.3333, 0.1637], ["N", 0.0, 0.5, 0.1772], ["N", 0.1667, 0.8333, 0.1772], ["N", 0.0, 0.0, 0.1772], ["N", 0.1667, 0.3333, 0.1772], ["N", 0.3333, 0.6667, 0.1772], ["N", 0.3333, 0.1667, 0.1772], ["N", 0.5, 0.5, 0.1772], ["N", 0.6667, 0.8333, 0.1772], ["N", 0.5, 0.0, 0.1772], ["N", 0.6667, 0.3333, 0.1772], ["N", 0.8333, 0.6667, 0.1772], ["N", 0.8333, 0.1667, 0.1772], ["Ga", 0.0, 0.5, 0.2183], ["Ga", 0.1667, 0.8333, 0.2183], ["Ga", 0.0, 0.0, 0.2183], ["Ga", 0.1667, 0.3333, 0.2183], ["Ga", 0.3333, 0.6667, 0.2183], ["Ga", 0.3333, 0.1667, 0.2183], ["Ga", 0.5, 0.5, 0.2183], ["Ga", 0.6667, 0.8333, 0.2183], ["Ga", 0.5, 0.0, 0.2183], ["Ga", 0.6667, 0.3333, 0.2183], ["Ga", 0.8333, 0.6667, 0.2183], ["Ga", 0.8333, 0.1667, 0.2183], ["N", 0.1667, 0.6667, 0.2317], ["N", 0.3333, 1.0, 0.2317], ["N", 0.1667, 0.1667, 0.2317], ["N", 0.3333, 0.5, 0.2317], ["N", 0.5, 0.8333, 0.2317], ["N", 0.5, 0.3333, 0.2317], ["N", 0.6667, 0.6667, 0.2317], ["N", 0.8333, 1.0, 0.2317], ["N", 0.6667, 0.1667, 0.2317], ["N", 0.8333, 0.5, 0.2317], ["N", 0.0, 0.8333, 0.2317], ["N", 1.0, 0.3333, 0.2317], ["H", 0.3333, 1.0, 0.2532], ["H", 0.1667, 0.1667, 0.2532], ["H", 0.3333, 0.5, 0.2532], ["H", 0.5, 0.8333, 0.2532], ["H", 0.6667, 0.6667, 0.2532], ["H", 0.6667, 0.1667, 0.2532], ["H", 0.8333, 0.5, 0.2532], ["H", 0.0, 0.8333, 0.2532], ["H", 1.0, 0.3333, 0.2532], ["Si", 0.2421, 0.3652, 0.7799], ["Al", 0.7067, 0.6684, 0.8518], ["O", 0.815, 0.8456, 0.8437], ["O", 0.7732, 0.9655, 0.669], ["O", 0.9518, 0.5444, 0.7497], ["O", 0.8152, 0.1633, 0.6284], ["Al", 0.4171, 0.1589, 0.6561], ["Al", 0.77, 0.4, 0.7576], ["O", 0.6926, 0.6403, 0.7679], ["O", 0.494, 0.6219, 0.9203], ["O", 0.6323, 0.0998, 0.8232], ["O", 0.0116, 0.8704, 0.6768], ["O", 0.1703, 0.4978, 0.6731], ["O", 0.1703, 0.8173, 0.627], ["Al", 0.3149, 0.7261, 0.9222], ["O", 0.1259, 0.6744, 0.9199], ["Al", 0.9044, 0.0912, 0.6499], ["Si", 0.0779, 0.7679, 0.9405], ["O", 0.9821, 0.4674, 0.962], ["O", 0.4646, 0.8837, 0.9291], ["O", 0.4496, 0.3265, 0.7308], ["Al", 0.7876, 0.1884, 0.8008], ["Al", 0.6876, 0.5408, 0.6454], ["O", 0.013, 0.3752, 0.7191], ["O", 0.633, 0.033, 0.9699], ["O", 0.2514, 0.3361, 0.7113], ["O", 0.7851, 0.1299, 0.7167], ["O", 0.196, 0.816, 0.9643], ["O", 0.9062, 0.208, 0.9571], ["O", 0.868, 0.5581, 0.8086], ["O", 0.987, 0.2174, 0.6756], ["O", 0.3152, 0.4015, 0.892], ["O", 0.4073, 0.7029, 0.7802], ["O", 0.2961, 0.6112, 0.6283], ["Al", 0.5453, 0.9427, 0.801], ["O", 0.3674, 0.8801, 0.8053], ["Al", 0.7408, 0.2564, 0.6459], ["O", 0.3301, 0.7868, 0.6677], ["O", 0.9595, 0.8053, 0.7411], ["O", 0.6332, 0.846, 0.809], ["Al", 0.6736, 0.0005, 0.7395], ["O", 0.173, 0.7996, 0.7131], ["Al", 0.9135, 0.0732, 0.9371], ["O", 0.1899, 0.3456, 0.629], ["Si", 0.805, 0.9172, 0.8149], ["O", 0.7465, 0.9824, 0.9245], ["O", 0.8518, 0.307, 0.7712], ["Si", 0.6588, 0.8155, 0.659], ["Al", 0.1561, 0.9351, 0.6969], ["O", 0.028, 0.5431, 0.8611], ["O", 0.2842, 0.1363, 0.961], ["O", 0.707, 0.8563, 0.737], ["O", 0.9545, 0.9826, 0.6288], ["O", 0.7308, 0.7183, 0.659], ["Al", 0.0556, 0.7262, 0.7434], ["O", 0.5296, 0.5731, 0.7236], ["O", 0.0396, 0.2378, 0.8655], ["Al", 0.5389, 0.7372, 0.7207], ["Al", 0.3596, 0.6469, 0.6715], ["Al", 0.0168, 0.5222, 0.8955], ["O", 0.4967, 0.8812, 0.7284], ["O", 0.3317, 0.6788, 0.8885], ["Al", 0.0125, 0.425, 0.7562], ["O", 0.4927, 0.5099, 0.9669], ["O", 0.5417, 0.9035, 0.8658], ["Si", 0.2771, 0.2286, 0.731], ["Al", 0.4654, 0.4347, 0.6972], ["O", 0.1667, 0.3189, 0.8095], ["Al", 0.8341, 0.4822, 0.9459], ["Al", 0.3621, 0.3661, 0.6449], ["Si", 0.3056, 0.8847, 0.6474], ["O", 0.6075, 0.7913, 0.962], ["O", 0.9188, 0.3329, 0.8223], ["Al", 0.7199, 0.5549, 0.7981], ["O", 0.0773, 0.154, 0.9192], ["Si", 0.038, 0.3654, 0.949], ["O", 0.3479, 0.2051, 0.6261], ["Al", 0.9857, 0.5205, 0.8255], ["Al", 0.1418, 0.0591, 0.9398], ["Al", 0.6926, 0.4076, 0.8848], ["Si", 0.1535, 0.4713, 0.6398], ["Al", 0.4949, 0.648, 0.8049], ["O", 0.6481, 0.4686, 0.6798], ["O", 0.8713, 0.0902, 0.8165], ["O", 0.4018, 0.507, 0.6695], ["O", 0.7066, 0.3733, 0.6268], ["Si", 0.4526, 0.7313, 0.8645], ["O", 0.2918, 0.9943, 0.6691], ["O", 0.5628, 0.4313, 0.9021], ["O", 0.9814, 0.9998, 0.9615], ["O", 0.6877, 0.3715, 0.9634], ["Si", 0.8983, 0.2524, 0.698], ["O", 0.174, 0.4386, 0.7601], ["Al", 0.8194, 0.8082, 0.7561], ["O", 0.8459, 0.4624, 0.9101], ["O", 0.8329, 0.3308, 0.678], ["Si", 0.6105, 0.9311, 0.9435], ["O", 0.6153, 0.5953, 0.8201], ["O", 0.6997, 0.3331, 0.7263], ["O", 0.5266, 0.4845, 0.626], ["O", 0.2173, 0.0773, 0.7187], ["O", 0.401, 0.659, 0.8347], ["O", 0.5516, 0.6459, 0.8726], ["O", 0.4138, 0.4726, 0.7816], ["O", 0.0144, 0.4564, 0.6264], ["Si", 0.4784, 0.6295, 0.9525], ["O", 0.221, 0.7519, 0.7593], ["Si", 0.279, 0.7275, 0.7905], ["Al", 0.6044, 0.0819, 0.8591], ["O", 0.5848, 0.1951, 0.6673], ["Al", 0.1919, 0.4518, 0.7097], ["O", 0.5395, 0.76, 0.6828], ["O", 0.756, 0.5552, 0.8642], ["O", 0.3401, 0.6492, 0.9584], ["O", 0.8543, 0.6622, 0.6265], ["O", 0.6641, 0.0491, 0.7742], ["Al", 0.1379, 0.2981, 0.8942], ["Al", 0.6783, 0.3361, 0.6921], ["Al", 0.3145, 0.7846, 0.7263], ["O", 0.6422, 0.2318, 0.8763], ["O", 0.3909, 0.2817, 0.674], ["O", 0.4433, 0.998, 0.6285], ["O", 0.3211, 0.6333, 0.7135], ["O", 0.1709, 0.3749, 0.964], ["O", 0.6338, 0.4031, 0.7761], ["O", 0.9188, 0.6661, 0.9559], ["O", 0.0641, 0.3984, 0.915], ["Al", 0.0191, 0.2524, 0.8307], ["O", 0.6033, 0.8126, 0.6274], ["O", 0.0922, 0.8988, 0.9238], ["Si", 0.4779, 0.5092, 0.8959], ["Al", 0.5418, 0.4785, 0.755], ["Al", 0.9131, 0.8182, 0.6484], ["O", 0.2216, 0.2287, 0.7625], ["O", 0.1398, 0.6053, 0.8045], ["O", 0.8761, 0.8954, 0.7879]]}, "definitions": "The barrier for holes is the channel's valence edge less the insulator's, and that for electrons is the insulator's conduction edge less the channel's. By our own rule, the glass's valence edge passes over one filled level for every 20 anions, which in oxides usually puts it 0.2 to 0.7 eV under the highest, and with nitrogen can put it further. Its conduction edge passes over up to as many empty levels that are spread over fewer than ten atoms.", "run_times": ["r²SCAN and HSE06 on the channel's crystal (4 atoms): 11 s on 16 vCPUs (Intel Xeon).", "melt, quench and vibrations of the glass with PET-MAD, 6 runs (122 atoms): 1,939 to 2,261 s each on 4 vCPUs (AMD EPYC, Intel Xeon).", "r²SCAN relaxation of the glass in the DFT code, 6 runs (122 atoms): 97 to 336 s each on 16 vCPUs (AMD EPYC, Intel Xeon).", "levels of the glass in the DFT code, once with HSE06 and twice with dielectric-dependent PBE0, 6 runs (122 atoms): 254 to 381 s each on 16 vCPUs (Intel Xeon).", "melt and quench of the insulator on the channel with PET-MAD, 10 runs (304 atoms): 1,506 to 1,748 s each on 16 vCPUs (AMD EPYC).", "r²SCAN relaxation of the stack in the DFT code, 10 runs (394 atoms): 277 to 868 s each on 16 vCPUs (AMD EPYC, Intel Xeon)."]}